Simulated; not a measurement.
{"formula": "C35H33NO4S", "space_group": "P1", "property": "band gap", "method": {"name": "HSE06, without phonons or spin–orbit coupling, but for the values that name the coupling", "program": "dft", "known_error": ""}, "notes": ["Coordinates of k are in the reciprocal axes of the conventional cell."], "values": {"band_gap_eV": 3.89, "gap_type": "indirect", "valence_top_at": "zone-boundary point k = (0.5, −0.5, 0)", "conduction_bottom_at": "zone-boundary point k = (0, 0.5, 0)", "least_direct_gap_eV": 3.94, "least_direct_gap_at": "zone-boundary point k = (0.5, −0.5, 0)", "band_gap_with_spin_orbit_eV": 3.89}, "structure": {"cell": {"a": 8.299, "b": 9.986, "c": 10.176, "alpha": 93.6, "beta": 110.78, "gamma": 114.52}, "sites": [["C", "1a", 0, 0, 0], ["C", "1a", -0.0029, 0.7297, 0.3027], ["C", "1a", -0.0175, 0.5089, 0.727], ["C", "1a", 0.0145, 0.7778, 0.5519], ["C", "1a", 0.0342, 0.9246, 0.772], ["C", "1a", 0.0709, 0.4638, 0.9663], ["C", "1a", 0.1789, 0.5861, 0.7519], ["C", "1a", 0.2223, 0.9161, 0.8528], ["C", "1a", 0.2232, 0.8065, 0.627], ["C", "1a", 0.2242, 0.3817, 0.3281], ["C", "1a", 0.2399, 0.6589, 0.6415], ["C", "1a", 0.2665, 0.5376, 0.9914], ["C", "1a", 0.2887, 0.329, 0.5771], ["C", "1a", 0.2947, 0.3068, 0.4422], ["C", "1a", 0.3195, 0.5983, 0.8849], ["C", "1a", 0.3567, 0.2598, 0.6822], ["C", "1a", 0.3725, 0.2135, 0.4153], ["C", "1a", 0.4342, 0.1678, 0.6526], ["C", "1a", 0.444, 0.1454, 0.5197], ["C", "1a", 0.4346, 0.9124, 0.2337], ["C", "1a", 0.4804, 0.828, 0.33], ["C", "1a", 0.5783, 0.0538, 0.2418], ["C", "1a", 0.6503, 0.4613, 0.211], ["C", "1a", 0.6727, 0.8824, 0.4324], ["C", "1a", 0.7193, 0.7918, 0.5356], ["C", "1a", 0.7374, 0.5057, 0.1161], ["C", "1a", 0.7371, 0.5502, 0.3518], ["C", "1a", 0.7687, 0.1098, 0.3457], ["C", "1a", 0.8169, 0.0232, 0.4388], ["C", "1a", 0.8773, 0.9752, 0.0835], ["C", "1a", 0.9119, 0.8831, 0.8595], ["C", "1a", 0.9105, 0.6406, 0.1626], ["C", "1a", 0.9123, 0.6857, 0.4], ["C", "1a", 0.9291, 0.8286, 0.6178], ["C", "1a", 0.9294, 0.4497, 0.8337], ["H", "1a", 0.0273, 0.416, 0.0482], ["H", "1a", 0.0707, 0.0429, 0.7672], ["H", "1a", 0.1308, 0.8356, 0.3367], ["H", "1a", 0.1309, 0.4242, 0.3479], ["H", "1a", 0.1513, 0.581, 0.5336], ["H", "1a", 0.146, 0.3035, 0.2209], ["H", "1a", 0.1865, 0.8096, 0.8868], ["H", "1a", 0.2291, 0.4006, 0.6008], ["H", "1a", 0.2955, 0.853, 0.5569], ["H", "1a", 0.3174, 1.0096, 0.9487], ["H", "1a", 0.2867, 0.8687, 0.1521], ["H", "1a", 0.3485, 0.4794, 0.3265], ["H", "1a", 0.3509, 0.2785, 0.7863], ["H", "1a", 0.3784, 0.5482, 0.0936], ["H", "1a", 0.3761, 0.194, 0.3106], ["H", "1a", 0.391, 0.6865, 0.6672], ["H", "1a", 0.3693, 0.719, 0.3268], ["H", "1a", 0.4724, 0.6562, 0.9046], ["H", "1a", 0.5099, 0.0772, 0.5], ["H", "1a", 0.5139, 0.3571, 0.1748], ["H", "1a", 0.5429, 0.1204, 0.167], ["H", "1a", 0.6701, 0.5135, 0.4258], ["H", "1a", 0.6719, 0.4345, 0.0078], ["H", "1a", 0.7661, 0.8705, 0.7992], ["H", "1a", 0.7932, 0.037, 0.049], ["H", "1a", 0.7741, 0.8561, 0.0627], ["H", "1a", 0.7768, 0.3918, 0.8131], ["H", "1a", 0.8798, 0.2202, 0.3524], ["H", "1a", 0.8876, 0.7723, 0.8835], ["H", "1a", 0.8703, 0.4955, 0.6237], ["H", "1a", 0.9662, 0.0654, 0.5173], ["H", "1a", 0.9696, 0.022, 0.1993], ["H", "1a", 0.9791, 0.675, 0.0889], ["O", "1a", 0.1591, 0.1117, 0.0421], ["O", "1a", 0.5958, 0.1691, 0.9252], ["O", "1a", 0.5918, 0.6896, 0.5563], ["O", "1a", 0.6407, 0.0308, 0.739], ["N", "1a", 0.3306, 0.9189, 0.7664], ["S", "1a", 0.5191, 0.0755, 0.7821]], "relaxed_in": "r²SCAN+rVV10", "starting_structure": "a measured one from the Crystallography Open Database"}, "ground_state": {"method": "r²SCAN+rVV10", "program": "dft", "energy_above_hull_meV_per_atom": 189, "band_gap_eV": 2.94, "magnetic_order": "none"}, "notes_on_the_results": {"notes": ["Spin–orbit coupling doesn't change the gap in r²SCAN on this structure, and so is taken not to change HSE06's."]}, "run_times": {"this_property": ["HSE06 single point with band energies (74 atoms, 18 k-points, bands at 7 k-points): 40 s on 32 vCPUs (AMD EPYC).", "r²SCAN single point, 2 runs (74 atoms): 20 s (18 k-points) and 70 s (72 k-points) on 16 vCPUs (Intel Xeon).", "r²SCAN single point with band energies, 3 runs (74 atoms, 18 k-points): from 39 s (bands at 30 k-points) to 78 s (bands at 70 k-points) on 16 vCPUs (Intel Xeon), summing to 2.8 min.", "r²SCAN+SOC single point with band energies (74 atoms, 18 k-points, with a search for the band edges over many further k-points): 4.2 min on 16 vCPUs (Intel Xeon).", "Together these used 2.6 vCPU-hours.", "Of these, the runs added for a study of the band edges with spin–orbit coupling (methods run: r²SCAN, r²SCAN+SOC) used 2.3 vCPU-hours.", "A calculation may also rest on runs that weren't added for it."]}}